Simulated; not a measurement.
{"formula": "CaCoGa4", "space_group": "Pmma", "property": "electric field gradients and quadrupole couplings", "method": {"name": "r²SCAN", "program": "dft", "known_error": "In our tests on 74 crystals, 83 quadrupole couplings of various elements lay typically 10% from the measured ones, and within 25% four times in five, though small ones can be far off."}, "notes": ["The gradients are for atoms at rest. Vzz is the tensor's principal value of largest size. A coupling is the size of eQVzz/h, for the isotope's tabulated quadrupole moment Q (Stone, IAEA, INDC(NDS)-0833, 2021). A site's number counts its element's sites in the structure's order.", "The remaining notes are on the crystal's structure and ground state.", "r²SCAN puts the magnetic metals Cr, Fe and Co too low in energy beside many of their compounds, so one that has been made can seem unstable, most of all where that element is among its competing phases."], "caution": "Some of these results are doubtful; see the notes after them.", "structure": {"cell": {"a": 7.656, "b": 3.899, "c": 6.821}, "sites": [["Ca", "2e", 0.25, 0, 0.3873], ["Co", "2e", 0.25, 0, 0.8178], ["Ga", "2a", 0, 0, 0], ["Ga", "2f", 0.25, 0.5, 0.053], ["Ga", "4j", 0.0695, 0.5, 0.6953]], "relaxed_in": "r²SCAN", "starting_structure": "a calculated one, made by putting other elements into a structure from the Materials Project or the Crystallography Open Database and relaxing it with the learned potential PET-OMat"}, "values": {"sites": {"Ca": {"Vzz_1e21_V_per_m2": 1.8, "asymmetry": 0.97, "isotope": "43Ca", "quadrupole_coupling_size_MHz": 1.77, "highest_NQR_line_MHz": 0.341}, "Co": {"Vzz_1e21_V_per_m2": null}, "Ga1": {"Vzz_1e21_V_per_m2": -15.4, "asymmetry": 0.15, "Vzz_axis": "towards a neighbouring Co", "isotope": "69Ga", "quadrupole_coupling_size_MHz": 63.7, "highest_NQR_line_MHz": 32.0}, "Ga2": {"Vzz_1e21_V_per_m2": 5.07, "asymmetry": 0.5, "Vzz_axis": "along a", "isotope": "69Ga", "quadrupole_coupling_size_MHz": 21.0, "highest_NQR_line_MHz": 10.9}, "Ga3": {"Vzz_1e21_V_per_m2": 5.72, "asymmetry": 0.62, "Vzz_axis": "at 85° to its shortest bond (to Co)", "isotope": "69Ga", "quadrupole_coupling_size_MHz": 23.6, "highest_NQR_line_MHz": 12.6}}}, "ground_state": {"method": "r²SCAN", "program": "dft", "energy_above_hull_meV_per_atom": 22, "magnetic_order": "none"}, "notes_on_the_results": {"notes": ["In 10²¹ V/m², Vzz comes out as +0.15 (asymmetry 0.24) at Co. That isn't given as a value, since it changes much with the k-points.", "By Löwdin's projections, Ga1's p orbital along the axis of Vzz holds 0.85 electrons, and the two across it 0.63 each on average; Ga2's p orbital along the axis of Vzz holds 0.65 electrons, and the two across it 0.76 each on average; Ga3's p orbital along the axis of Vzz holds 0.67 electrons, and the two across it 0.78 each on average. These counts move charge from anions to cations, so they compare only between sites with like neighbours, and to about 0.03 electron. In our tests such counts followed large changes of a gradient, but not always those of about 10%.", "At Ca, a coarser mesh of k-points may change the gradient by up to a quarter, or by 0.04 × 10²¹ V/m² where it is small.", "Where the asymmetry is near 1, Vzz's sign and axis say little."]}, "run_times": {"this_property": ["r²SCAN single point with electric field gradients, 2 runs (12 atoms): 14 s (450 k-points) and 20 s (896 k-points) on 16 vCPUs (AMD EPYC).", "r²SCAN single point (12 atoms, 450 k-points): 14 s on 16 vCPUs (AMD EPYC).", "Together these used 13 vCPU-minutes."]}}